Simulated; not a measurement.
{"formula": "AgTaO3", "space_group": "R3c", "property": "surface energy and band edges", "of": {"face": "(0 1 -1 5)", "terminations": ["half a plane of AgO, with O at 0.13 Å and Ta at 0.62 Å beneath it as cut", "half a plane of AgO, with O at 0.15 Å and Ta at 0.57 Å beneath it as cut"]}, "method": {"name": "r²SCAN on a slab, with HSE06 for the band edges that are marked so", "program": "dft", "known_error": "We haven't tested such a face's values against measurement."}, "notes": ["The cut leaves half of one plane on each side, and a face that ends in a whole plane can have very different values.", "The slab's two sides differ, so its energy and stress are their means, and any pair of numbers is in the order of the terminations.", "The slab is bare and stoichiometric. A learned potential (PET-OMat) chose its cut and starting positions, from which r²SCAN relaxed it, with its middle held. A reconstruction may have been missed.", "The values leave out spin–orbit coupling.", "The remaining notes are on the crystal's structure and ground state.", "The crystal's structure is within 0.1 Å of space group R-3c.", "r²SCAN puts Cu's and Ag's filled d levels too high, so such a compound's gap is typically 0.8 to 1.5 eV too narrow, and can close."], "caution": "Some of these results are doubtful; see the notes after them.", "structure": {"cell": {"a": 5.522, "c": 13.766}, "sites": [["Ag", "6a", 0, 0, 0], ["Ta", "6a", 0, 0, 0.2511], ["O", "18b", -0.0006, 0.4417, 0.4982]], "relaxed_in": "r²SCAN", "starting_structure": "a measured one from the Crystallography Open Database", "slab": {"atoms": 160, "thickness_A": 19.1, "surface_cell": {"a": 5.52, "b": 18.39, "gamma": 90.0}}}, "values": {"mean_surface_energy_J_per_m2": 1.04, "ionisation_energy_eV": null, "electron_affinity_eV": null, "mean_tensile_surface_stress_averaged_over_directions_N_per_m": 0.7, "outer_atoms_move_out_from_slab_middle_A": [{"O": -0.03, "Ag": -0.1}, {"O": -0.01, "Ag": -0.11}]}, "ground_state": {"method": "r²SCAN", "program": "dft", "energy_above_hull_meV_per_atom": 0, "magnetic_order": "none"}, "notes_on_the_results": {"notes": ["Once relaxed, the slab seems to have an electric field inside, which tilts its levels from one face to the other. So its levels are unreliable, and aren't given as values.", "Relaxing forms new Ag–O bonds of 2.10 Å in place of severed ones.", "It moves Ag atoms by up to 2.2 Å, so the values are of a face that has rearranged, and may no longer end as it was cut.", "The surface stress isn't converged with thickness: a thinner slab gives 1.0 N/m.", "The cut breaks 13.8 Ag–O (2.44 to 2.79 Å) and 9.8 Ta–O (1.97 to 2.01 Å) bonds per nm², besides 9.8 Ag–O (2.83 Å) contacts, for the two new faces together."]}, "run_times": {"this_property": ["The learned potential PET-OMat, first guess at the structure, which DFT may not use (10 atoms): 12 s on 4 vCPUs (AMD EPYC).", "The learned potential PET-OMat, screening and relaxations of candidate slabs, 3 runs (at most 128 atoms): from 2.2 min (1 face) to 14 min (13 faces) on 16 vCPUs (AMD EPYC), summing to 21 min.", "r²SCAN relaxation in a fixed cell, 6 runs (cell with vacuum): from 52 s (60 atoms, 6 k-points, 11 steps) to 2.6 min (160 atoms, 3 k-points, 8 steps) on 16 vCPUs (AMD EPYC), summing to 9.4 min.", "r²SCAN single point, 13 runs: from 13 s (20 atoms, 88 k-points) to 4.3 min (80 atoms, 60 k-points, cell with vacuum) on 16 vCPUs, summing to 15 min.", "r²SCAN single point, 3 runs: from 13 s (10 atoms, 120 k-points) to 24 s (20 atoms, 72 k-points) on 4 vCPUs (AMD EPYC), summing to 52 s.", "r²SCAN single point with band energies, 3 runs (cell with vacuum): from 3.0 min (110 atoms, 8 k-points, bands at 18 k-points) to 5.9 min (160 atoms, 8 k-points, bands at 14 k-points) on 16 vCPUs, summing to 13 min.", "r²SCAN single point with band energies (10 atoms, 4×4×4 k-mesh, bands at 1 k-point): 6 s on 4 vCPUs (AMD EPYC).", "HSE06 single point with band energies (10 atoms, 4×4×4 k-mesh, bands at 2 k-points): 15 s on 16 vCPUs (AMD EPYC).", "HSE06 single point, 3 runs (cell with vacuum): from 1.8 min (70 atoms, 3 k-points) to 3.9 min (100 atoms, 3 k-points) on 16 vCPUs (AMD EPYC), summing to 7.9 min.", "Together these used 18 vCPU-hours.", "These runs were for 4 cuts of its faces together."]}}